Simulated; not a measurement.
{"formula": "Zn4MnS5", "space_group": "P3m1", "property": "magnetic ordering temperature, exchange couplings and magnons", "method": {"name": "r²SCAN linear response, with a classical Monte Carlo", "program": "The DFT code and UppASD 6.0.2", "known_error": "On insulators it came within a fifth of the measured ordering temperature for 10 of 16 in our first test, but within a quarter for only 3 of 11 in a second, where it gave 0.5 to 5 times the measured one."}, "notes": ["These values belong to the calculated collinear order, which may well not be the real one, and another order would have others.", "The spins are turned slightly, with all the electrons free to relax, and the energy is mapped on E = −Σ J e·e over pairs of unit vectors, so a positive J favours parallel spins.", "The response is on a k-mesh of 32 points, with 412 empty bands and a smearing of 0.05 eV.", "The model leaves out anisotropy, which can hold a collinear order against a small gain.", "The Curie–Weiss temperature is much rougher than an ordering temperature, and can have the wrong sign where couplings compete.", "A coupling's neighbours are the number of such pairs that an atom of its first site has, on average.", "With the same couplings, quantum spins S would have mean-field and Curie–Weiss temperatures (S + 1)/S times as large as these classical ones.", "For Cr, Mn, Fe and Ni, r²SCAN's couplings are about 1.1 to 1.7 times too strong (judging by Alaei et al., arXiv:2504.15764). Classical spins order too low, which partly hides that in the temperature.", "An element's sites are numbered as they come in the structure.", "The remaining notes are on the crystal's structure and ground state.", "A non-collinear magnetic order, of which none was calculated, may be lower.", "r²SCAN can choose the wrong magnetic order, or give one to a crystal that really has none."], "caution": "Some of these results are doubtful; see the notes after them.", "structure": {"cell": {"a": 3.822, "c": 31.553}, "sites": [["Zn", "1a", 0, 0, 0], ["Zn", "1a", 0, 0, 0.1974], ["Zn", "1a", 0, 0, 0.3948], ["Zn", "1a", 0, 0, 0.5922], ["Zn", "1a", 0, 0, 0.7961], ["Zn", "1b", "1/3", "2/3", 0.0987], ["Zn", "1b", "1/3", "2/3", 0.2961], ["Zn", "1b", "1/3", "2/3", 0.4936], ["Mn", "1b", "1/3", "2/3", 0.6946], ["Mn", "1b", "1/3", "2/3", 0.8984], ["S", "1a", 0, 0, 0.0741], ["S", "1a", 0, 0, 0.2715], ["S", "1a", 0, 0, 0.469], ["S", "1a", 0, 0, 0.6663], ["S", "1a", 0, 0, 0.8702], ["S", "1b", "1/3", "2/3", 0.1728], ["S", "1b", "1/3", "2/3", 0.3702], ["S", "1b", "1/3", "2/3", 0.5677], ["S", "1b", "1/3", "2/3", 0.7711], ["S", "1b", "1/3", "2/3", 0.975]], "relaxed_in": "r²SCAN", "starting_structure": "a calculated one from the Materials Project"}, "values": {"neel_temperature_K": null, "mean_field_temperature_K": null, "curie_weiss_temperature_K": -734, "model_keeps_the_order": false, "magnon_bandwidth_meV": null, "mean_spins_with_what_they_induce_μB": {"Mn1": 4.85, "Mn2": 4.85}, "chief_couplings": [{"pair": "Mn1–Mn1", "distance_Å": 3.82, "neighbours": 6, "spins": "67% opposed", "J_meV": -31.3}, {"pair": "Mn2–Mn2", "distance_Å": 3.82, "neighbours": 6, "spins": "67% opposed", "J_meV": -31.2}, {"pair": "Mn1–Mn2", "distance_Å": 7.48, "neighbours": 6, "spins": "67% opposed", "J_meV": -0.7}]}, "ground_state": {"method": "r²SCAN", "program": "dft", "energy_above_hull_meV_per_atom": 9, "magnetic_order": "antiferromagnetic"}, "notes_on_the_results": {"notes": ["In this calculation it is an insulator.", "All of one atom's couplings add up to: Mn1 +61.0, Mn2 +61.2 meV. In such a sum each counts as positive where it favours this order. The model fades them out between 7 and 14 Å, and each sum is of the faded ones, though the chief couplings are given whole. In the model, parallel spins lie 126 meV per spin above this order, with the structure held.", "Cooled in UppASD, the model ends in a spiral or canted state, 18 meV per spin below this order. That gain is 36.5% of the cooled state's energy. In that state the Mn1–Mn1 pairs at 3.82 Å that are parallel in this order have a mean cosine of −0.50, and the Mn2–Mn2 pairs at 3.82 Å that are parallel in this order have a mean cosine of −0.50.", "In a classical Monte Carlo (UppASD) the cooled state orders at 136 K, against 378 K in mean field. Since that state isn't the collinear order that was calculated, neither of its temperatures is given as a value. Couplings from small turns may not hold so far from the calculated order, so they suggest only that turning some spins would lower it. In one direction its order has next to no stiffness, since its layers or chains are hardly coupled or since couplings cancel, and a lone layer or chain of such spins never quite orders. So the Monte Carlo's figure is only an estimate: the temperature at which the order spreads across the finite sample that was simulated, or across one of its layers. Whether and where the real crystal orders would depend on its anisotropy and on quantum fluctuations, which are left out.", "The remaining notes are on the crystal's structure and ground state.", "In its magnetic order, a distortion strains the crystal by up to 0.2% and shifts atoms by up to 0.02 Å, which is averaged out in the structure that is given.", "Without a U, the gap in r²SCAN of a compound with moments on an open d shell can be several times too narrow."]}, "run_times": {"this_property": ["r²SCAN single point (40 atoms, 24 k-points, spin-polarised, light settings): 44 s on 16 vCPUs (Intel Xeon).", "r²SCAN single point with exchange couplings (40 atoms, 32 k-points, spin-polarised): 19 min on 32 vCPUs (Intel Xeon).", "UppASD, classical Heisenberg Monte Carlo temperature scan with the model's ground state (4 spins and 182 couplings per cell, supercells of some thousands of spins): 2.1 min on 16 vCPUs (AMD EPYC).", "Together these used 11 vCPU-hours."]}}